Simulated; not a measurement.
{"formula": "TmRhSn", "space_group": "P-62m", "property": "surface energy and work function", "of": {"face": "(1 0 -1 0)", "termination": "half a plane of TmRhSn, with Sn at 1.74 Å beneath it as cut"}, "method": {"name": "r²SCAN on a slab", "program": "our DFT code", "known_error": "In our r²SCAN tests, work functions were 0.2 eV too low on average and up to 0.7 (37 faces of 16 crystals), and five elements' mean surface energies within 21% of measurement; compounds' are untested."}, "notes": ["The surface stress is rough: in our test on one face of a metal, it went from 0.8 to 1.9 N/m with the mesh and the thickness.", "The cut leaves half of one plane on each side, and a face that ends in a whole plane can have very different values.", "The cut breaks 14.4 Tm–Rh (2.95 to 3.04 Å), 14.4 Tm–Sn (3.25 Å) and 10.8 Rh–Sn (2.73 to 2.80 Å) bonds per nm², for the two new faces together.", "The slab is bare and stoichiometric. A learned potential (PET-OMat) chose its cut and starting positions, from which r²SCAN relaxed it. A reconstruction may have been missed, and no other thickness was tried.", "The values leave out spin–orbit coupling.", "The remaining notes are on the crystal's structure and ground state.", "Tm is calculated as trivalent, with its 4f electrons held in the core, so their moment and levels are left out. Its PAW file is pslibrary's, regenerated with an added f projector that was set by agreement with VASP.", "The ground state's values with spin–orbit coupling are our DFT code's without it, plus the changes that VASP finds in r²SCAN, since our DFT code can't add it with our PAW files that hold 4f electrons in the core."], "caution": "The crystal's structure or ground state is in some doubt; see the notes after the results.", "structure": {"cell": {"a": 7.55, "c": 3.685}, "sites": [["Tm", "3f", 0.4024, 0, 0], ["Rh", "1a", 0, 0, 0], ["Rh", "2d", "1/3", "2/3", 0.5], ["Sn", "3g", 0.7337, 0, 0.5]], "relaxed_in": "r²SCAN", "starting_structure": "a measured one from the Crystallography Open Database", "slab": {"atoms": 36, "thickness_A": 13.1, "surface_cell": {"a": 3.69, "b": 15.1, "gamma": 90.0}}}, "values": {"surface_energy_J_per_m2": 1.45, "work_function_eV": 3.9, "tensile_surface_stress_averaged_over_directions_N_per_m": 1.0, "outer_atoms_move_out_from_slab_middle_A": {"Rh": -0.25, "Sn": 0.09, "Tm": -0.4}}, "ground_state": {"method": "r²SCAN", "program": "our DFT code", "energy_above_hull_meV_per_atom": 0, "magnetic_order_without_4f_moments": "none"}, "notes_on_the_results": {"notes": ["Another cut of this face gives 1.46 J/m².", "The remaining notes are on the crystal's structure and ground state.", "Learned potentials relaxed some other structures of this formula and put them higher, and DFT didn't calculate them, so one may still be lower."]}, "run_times": {"this_property": ["The learned potential PET-OMat, first guess at the structure, which DFT may not use (9 atoms): 10 s on 4 vCPUs (Intel Xeon).", "The learned potential PET-OMat, screening and relaxations of candidate slabs, 3 runs (at most 112 atoms): from 44 s (1 face) to 3.0 min (10 faces) on 16 vCPUs, summing to 4.7 min.", "Our DFT code, r²SCAN relaxation in a fixed cell, 4 runs (cell with vacuum): from 35 s to 1.7 min (both of those: 27 atoms, 30 k-points, 6 steps) on 16 vCPUs, summing to 4.6 min.", "Our DFT code, r²SCAN relaxation in a fixed cell (18 atoms, 50 k-points, cell with vacuum, 5 steps): 2.6 min on 4 vCPUs (Intel Xeon).", "Our DFT code, r²SCAN single point, 5 runs: from 44 s (36 atoms, 60 k-points, cell with vacuum) to 2.4 min (36 atoms, 49 k-points, cell with vacuum) on 16 vCPUs, summing to 7.1 min.", "Our DFT code, r²SCAN single point, 4 runs: from 2.0 min (18 atoms, 120 k-points, cell with vacuum) to 4.5 min (9 atoms, 1,350 k-points) on 4 vCPUs (Intel Xeon), summing to 11 min.", "Together these used 5.3 vCPU-hours.", "These runs were for 5 cuts of its faces together."]}}